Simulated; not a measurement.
{"formula": "KB3O5", "space_group": "C2/c", "property": "elastic stiffness", "method": {"name": "r²SCAN, from the stresses under strains of about 1% with the atoms relaxed, at 0 K", "program": "dft", "known_error": "In our tests of r²SCAN on semiconductors and insulators without moments, the bulk modulus was typically 6% from the measured one (167 crystals), and the shear modulus 4%, mostly too high (57)."}, "notes": ["The constants are the independent ones, in Voigt's notation, with x along a and y in the plane of a and b.", "The first three moduli are a polycrystal's, as Hill's means of Reuss's and Voigt's bounds, and they give the sound speeds and the Debye temperature. The hydrostatic bulk modulus is a single crystal's, in the limit of zero pressure. The minimum conductivity is Cahill's estimate of what vibrations alone would carry in the same solid fully disordered, at high temperature, and isn't the crystal's.", "An elastically stable crystal can still have unstable vibrations.", "The remaining notes are on the crystal's structure and ground state.", "The gap in r²SCAN is typically 20 to 30% too narrow, by our tests."], "caution": "Some of these results are doubtful; see the notes after them.", "structure": {"cell": {"a": 9.624, "b": 8.777, "c": 9.083, "beta": 104.3}, "sites": [["K", "8f", 0.0796, 0.1622, 0.4426], ["B", "8f", 0.0762, 0.4584, 0.9358], ["B", "8f", 0.1738, 0.2426, 0.8178], ["B", "8f", 0.2078, 0.4981, 0.2394], ["O", "8f", 0.0811, 0.4857, 0.1013], ["O", "8f", 0.0867, 0.2981, 0.9052], ["O", "8f", 0.166, 0.4473, 0.3737], ["O", "8f", 0.1761, 0.0886, 0.7955], ["O", "8f", 0.2478, 0.1594, 0.247]], "relaxed_in": "r²SCAN", "starting_structure": "a calculated one from the Materials Project"}, "values": {"bulk_modulus_GPa": 62.8, "shear_modulus_GPa": 51.7, "young_modulus_GPa": 122, "poisson_ratio": 0.18, "elastically_stable": true, "elastic_constants_GPa": {"C11": 133, "C12": 44.3, "C13": 46.2, "C22": 199, "C23": 26.0, "C33": 138, "C44": 52.8, "C55": 62.6, "C66": 86.5, "C15": -57.2, "C25": -22.9, "C35": -37.1, "C46": -46.4}, "density_g_per_cm3": 2.71, "hydrostatic_bulk_modulus_GPa": 47.6, "bulk_modulus_bounds_GPa": [47.6, 78.0], "shear_modulus_bounds_GPa": [39.5, 63.9], "universal_anisotropy_index": 3.7, "bulk_over_shear_modulus": 1.22, "young_moduli_along_x_y_z_GPa": [76.5, 183, 114], "linear_compressibilities_along_x_y_z_per_TPa": [10.3, 3.52, 7.16], "longitudinal_sound_speed_km_per_s": 6.98, "transverse_sound_speed_km_per_s": 4.37, "mean_sound_speed_km_per_s": 4.81, "debye_temperature_K": 658, "minimum_lattice_thermal_conductivity_W_per_m_K": 1.8}, "ground_state": {"method": "r²SCAN", "program": "dft", "energy_above_hull_meV_per_atom": 5, "magnetic_order": "none"}, "notes_on_the_results": {"notes": ["The crystal is so anisotropic that its polycrystal's moduli are only a rough guide."]}, "run_times": {"this_property": ["r²SCAN relaxation in a fixed cell for the elastic constants, 9 runs (36 atoms, 50 k-points): from 10 s (2 steps) to 30 s (6 steps) on 16 vCPUs (AMD EPYC), summing to 3.2 min."]}}